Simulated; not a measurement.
{"formula": "La2BiRhO6", "space_group": "P2_1/c", "property": "lattice thermal conductivity", "of": {"temperature_K": 300}, "method": {"name": "harmonic phonons by finite displacements in r²SCAN", "program": "Our DFT code for the forces and phonopy 4.13 for the interpolation, with our own scripts for the force constants and sums", "known_error": "In our tests of r²SCAN, 11 of 136 crystals with a measured structure had an imaginary mode, and in 7 crystals whose lowest mode was at 20i to 73i cm⁻¹, VASP's lay within 9 cm⁻¹ of it."}, "notes": ["Wavevectors q are in the reciprocal axes of the conventional cell.", "The vibrations are calculated without spin–orbit coupling, which can shift them with such heavy atoms.", "The remaining notes are on the crystal's structure and ground state.", "In our tests on compounds of Rh, Ir, Pd, Pt or Au with oxygen or a halogen, the gap in r²SCAN was typically 30 to 50% narrower than HSE06's, which may itself be too wide.", "With spin–orbit coupling a gap in r²SCAN is usually too narrow, so it needn't be nearer the real one than the gap without."], "caution": "Some of these results are doubtful; see the notes after them.", "structure": {"cell": {"a": 5.723, "b": 6.073, "c": 9.925, "beta": 123.61}, "sites": [["La", "4e", 0.272, 0.0628, 0.75], ["Bi", "2a", 0, 0, 0], ["Rh", "2d", 0.5, 0, 0.5], ["O", "4e", 0.1454, 0.0531, 0.2694], ["O", "4e", 0.2642, 0.6845, 0.0589], ["O", "4e", 0.3936, 0.2111, 0.067]], "relaxed_in": "r²SCAN", "starting_structure": "a calculated one from the Alexandria database"}, "values": {"conductivity_W_per_m_K": null}, "ground_state": {"method": "r²SCAN", "program": "our DFT code", "energy_above_hull_meV_per_atom": 105, "magnetic_order": "none"}, "notes_on_the_results": {"notes": ["No conductivity was calculated, since the Boltzmann equation needs every phonon to be real.", "There are imaginary modes at 1 of the 8 wavevectors that were calculated. The lowest calculated mode is 38i cm⁻¹ at q = (1/2, 0, 0). It has 34% of its kinetic energy on Bi, 34% on La and 32% on O. O moves furthest. So the crystal would distort at 0 K, unless zero-point motion prevents it. Heat can make such a structure stable, which harmonic phonons can't show."]}, "run_times": {"this_property": ["Our DFT code, r²SCAN single point (20 atoms, 96 k-points): 50 s on 4 vCPUs (Intel Xeon).", "Our DFT code, r²SCAN single point, 144 runs: from 18 s (20 atoms, 96 k-points) to 2.7 min (40 atoms, 48 k-points) on 16 vCPUs, summing to 2.7 h.", "Our DFT code, r²SCAN DFPT permittivity and Born charges with their ground state (20 atoms, 60 k-points, further k-points of its own for the field's response): 73 s on 16 vCPUs (Intel Xeon).", "phonopy, phonon spectrum and thermal properties from given force constants (20 atoms): 5 s on 4 vCPUs (AMD EPYC).", "phonopy, phonon density of states from given force constants (20 atoms): 3 s on 4 vCPUs (AMD EPYC).", "Together these used 43 vCPU-hours."]}}